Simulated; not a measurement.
{"material": "amorphous SiO₂/largely crystalline HfO₂ with an oxide layer of 75% Al and 25% Ce", "family": "dipole layers between amorphous silica and largely crystalline hafnia", "design": {"dopant": "Al", "codopant": "Ce", "share": 25}, "added_cations_1e14_per_cm2": {"Al": 5.44, "Ce": 1.81}, "method": "Learned potentials made this structure. NEP89 quenched the two films, and PET-MAD relaxed them, and then, with every mass set to 25 u, melted the middle of the stack at 5000 K, held it at 3200 K for 4.5 ps, cooled it to 1400 K in 9 ps and then to 100 K, and relaxed it. r²SCAN at 500 eV (PAW, Γ point, dipole correction) then relaxed it for up to 12 steps, towards 0.12 eV/Å. Atoms tagged 0 stayed where the potentials put them, and those tagged 2 moved as one body. The undoped stacks' and crystalline oxides' values were calculated beforehand in the DFT code, with the same PAW files. A threshold shift is the vacuum step of a blank, which is the same stack with a layer of HfO₂, less this stack's.", "check_against_measurements": "This method missed its check: for six elements, differences between mean shifts were 0.32 V off, where 0.25 was allowed and predicting no change gives 0.44. That supports a large change's direction, and not its size. The other quantities are unchecked. Measured with Al alone, in other stacks: +40 mV for each 10¹⁴/cm² (Suarez-Segovia et al., IEEE Electron Device Letters), and +0.12 V for 0.56 nm of its oxide (Zheng et al., IEEE Transactions on Electron Devices, 2022). No measured shift was compared for Ce.", "limits": "There is no silicon channel, gate metal or fixed charge, and the layer was put at the interface by hand. The potentials have no explicit long-range electrostatics. PET-MAD's energies favour large dipoles more than r²SCAN's do, so it probably exaggerates differences between layers. The slab's free faces can set its gap. The melt's height is fixed by an assumed volume for each oxide, which the added thickness mostly repeats.", "note": "This is one small glass. Its step scatters from glass to glass by 0.6 to 1.2 V, depending on the layer, so only the mean of many is a prediction. A state's shares are as the DFT code divides it among the atoms, and another division would give other shares.", "zero_of_the_shifts": "The blank only adds HfO₂ to HfO₂, which should shift nothing, yet its vacuum step lies 0.26 ± 0.05 V from that of the stack with no layer, for an unknown cause. So the zero of these shifts is unsure by about that much, and those from the blank were mostly more negative than the measured ones. This layer's mean shift is negative from the blank and positive from the stack with no layer, so the calculation doesn't show which way it moves a threshold.", "threshold_shift_of_all_cells_V": {"mean": -0.021, "standard_error": 0.073, "cells": 122, "mean_from_the_stack_with_no_layer": 0.248}, "r2SCAN": {"vacuum_step_hafnia_less_silica_eV": -0.948, "slab_gap_eV": 1.678, "highest_filled_state_shares": {"O": 0.95, "Si": 0.0, "Hf": 0.03, "Ce": 0.01, "Al": 0.0}, "lowest_empty_state_shares": {"O": 0.03, "Si": 0.0, "Hf": 0.0, "Ce": 0.97, "Al": 0.0}, "threshold_shift_V": 0.064, "largest_force_left_eV_per_angstrom": 0.068, "dopants": {"Al": {"effective_coordination_number": 4.03, "oxygen_bond_angstrom": 1.783, "share_of_its_oxygens_on_Si": 0.43, "share_of_its_oxygens_on_Hf": 0.62}, "Ce": {"effective_coordination_number": 3.88, "oxygen_bond_angstrom": 2.177, "share_of_its_oxygens_on_Si": 0.1, "share_of_its_oxygens_on_Hf": 0.9}}, "Si_O_Si_bridges": 42, "oxygens_on_one_Si": 12, "O_O_bonds": 0}, "structure_from_the_learned_potentials": {"cell_angstrom": [10.5, 10.5, 29.0], "elements": "O Si O O O O Si O O O Si O O Si O O Si Si Si O O Si O O O Si Si O Si O O O Si O O Si Si O O Si O Si O Si O O O O Si Si O O Si O O Si O O Si O O O O O O O Si O O O Si O O O Hf O O O O O Hf O O Hf O O Hf O O O Hf O O O Hf O O O Hf O Hf O O O O O O O O O O O Hf O O Hf Hf Hf O O Hf O O Hf Hf Hf Hf Hf Hf Hf O O O Hf Hf Hf O O O O O O Hf O Ce Al Al O Al Ce O Al Al O Al O O O O O O O O O O", "tags": "010010001011001101110100101100110100100110001000000100100001011101101111112212221112112212212112212111222112122222112122222121222111111121111212111111111111111111111", "positions_angstrom": [[7.891, 5.193, 6.516], [8.026, 1.436, 11.499], [6.822, 0.282, 8.246], [1.609, 0.13, 8.196], [9.24, 2.136, 12.325], [0.536, 1.276, 6.075], [8.693, 3.921, 7.18], [8.406, 7.182, 8.217], [2.447, 9.319, 11.272], [0.491, 7.145, 8.11], [9.088, 4.66, 10.294], [7.951, 1.898, 9.966], [2.058, 3.404, 5.566], [9.74, 7.282, 9.156], [9.622, 6.181, 10.302], [6.975, 8.844, 10.127], [4.563, 2.6, 8.455], [2.932, 7.784, 11.597], [10.428, 5.869, 14.688], [7.63, 4.507, 10.985], [5.439, 8.671, 7.949], [8.348, 8.935, 10.995], [3.94, 5.146, 5.427], [1.858, 6.798, 5.837], [3.148, 5.04, 9.877], [4.308, 0.776, 6.126], [6.185, 5.247, 11.241], [9.051, 10.289, 14.236], [6.03, 9.64, 9.1], [7.02, 7.79, 6.043], [3.879, 0.749, 12.279], [1.784, 6.654, 11.759], [7.302, 1.797, 8.512], [9.614, 8.652, 10.004], [4.41, 7.724, 5.682], [0.564, 7.515, 6.513], [7.762, 6.894, 13.355], [9.622, 7.086, 5.885], [4.414, 2.258, 5.377], [3.606, 3.885, 10.91], [8.512, 10.415, 11.515], [1.221, 1.483, 8.999], [6.127, 2.892, 8.552], [3.434, 6.524, 6.163], [5.088, 2.507, 17.496], [3.928, 3.719, 7.5], [5.436, 10.142, 5.769], [4.317, 1.161, 7.718], [8.194, 6.815, 6.637], [3.628, 3.622, 5.911], [8.135, 2.38, 7.228], [4.556, 5.653, 17.591], [0.884, 2.815, 6.495], [3.536, 6.479, 7.773], [0.0, 1.777, 9.956], [1.424, 10.497, 6.574], [8.848, 4.271, 8.741], [2.868, 0.084, 5.838], [5.616, 8.594, 6.332], [10.382, 4.108, 11.189], [0.703, 9.109, 6.256], [6.554, 6.174, 12.531], [2.262, 3.601, 11.797], [4.763, 10.253, 10.001], [10.112, 3.799, 6.407], [4.094, 2.672, 9.975], [4.07, 6.251, 9.311], [1.507, 2.741, 8.012], [5.631, 5.856, 9.792], [8.293, 8.019, 12.31], [3.375, 0.085, 10.848], [3.752, 7.534, 10.201], [10.187, 6.181, 19.812], [5.877, 9.812, 13.852], [10.061, 0.653, 22.093], [8.313, 10.037, 21.806], [0.438, 1.601, 17.748], [6.561, 9.715, 23.618], [8.312, 7.314, 21.614], [8.309, 2.064, 21.607], [9.414, 5.281, 18.127], [4.925, 4.329, 11.761], [6.351, 4.748, 15.635], [4.81, 8.568, 23.195], [9.938, 3.663, 19.822], [7.742, 6.236, 17.741], [1.31, 8.569, 23.199], [1.309, 4.791, 21.809], [0.8, 9.612, 16.727], [4.81, 10.038, 21.804], [8.31, 3.315, 23.193], [0.976, 1.439, 13.074], [8.311, 4.789, 21.807], [6.515, 3.133, 19.831], [6.056, 6.463, 16.608], [3.062, 2.022, 23.562], [3.065, 7.274, 23.571], [6.548, 0.418, 16.311], [6.56, 5.902, 22.098], [3.378, 0.58, 19.947], [9.933, 10.281, 18.096], [1.098, 4.046, 17.968], [4.808, 4.79, 21.808], [6.557, 7.274, 23.566], [6.559, 2.023, 23.561], [2.856, 8.643, 18.8], [2.306, 1.154, 10.238], [4.806, 7.315, 21.611], [3.058, 3.283, 19.439], [4.808, 2.064, 21.607], [10.057, 2.021, 23.566], [1.31, 10.039, 21.806], [3.06, 0.653, 22.092], [1.307, 7.317, 21.616], [10.398, 8.925, 19.364], [8.341, 2.476, 19.502], [8.312, 8.567, 23.197], [2.878, 5.072, 18.39], [3.059, 9.715, 23.619], [1.307, 2.066, 21.609], [4.809, 3.315, 23.193], [10.062, 9.714, 23.622], [10.058, 7.272, 23.575], [1.216, 7.524, 19.552], [10.06, 5.905, 22.101], [1.027, 2.527, 19.492], [1.308, 3.317, 23.195], [6.562, 0.652, 22.091], [3.059, 5.905, 22.1], [2.8, 1.257, 14.194], [1.95, 2.408, 15.502], [2.856, 6.094, 20.028], [5.951, 0.372, 19.582], [0.293, 3.03, 16.308], [4.479, 9.301, 19.658], [4.813, 2.172, 19.45], [6.559, 4.463, 23.62], [5.749, 8.772, 18.239], [7.207, 7.548, 14.765], [8.526, 3.505, 17.694], [8.149, 0.833, 18.405], [10.06, 4.462, 23.623], [7.587, 9.554, 15.193], [3.058, 4.463, 23.622], [2.176, 8.252, 16.3], [5.437, 0.889, 13.157], [9.8, 1.291, 13.821], [4.722, 1.892, 14.42], [0.455, 2.362, 11.571], [6.509, 2.734, 16.072], [10.091, 5.089, 16.11], [1.194, 5.074, 12.126], [6.871, 10.159, 17.963], [1.544, 6.585, 17.743], [4.479, 8.743, 14.222], [10.125, 1.021, 20.0], [4.599, 7.744, 15.674], [6.678, 1.664, 12.297], [0.761, 7.212, 15.014], [8.323, 9.274, 17.083], [3.115, 9.875, 14.744], [9.361, 2.29, 15.176], [0.792, 4.827, 13.796], [3.902, 7.838, 12.869], [9.049, 6.033, 13.801]]}, "structure_after_r2SCAN": {"cell_angstrom": [10.5, 10.5, 29.0], "elements": "O Si O O O O Si O O O Si O O Si O O Si Si Si O O Si O O O Si Si O Si O O O Si O O Si Si O O Si O Si O Si O O O O Si Si O O Si O O Si O O Si O O O O O O O Si O O O Si O O O Hf O O O O O Hf O O Hf O O Hf O O O Hf O O O Hf O O O Hf O Hf O O O O O O O O O O O Hf O O Hf Hf Hf O O Hf O O Hf Hf Hf Hf Hf Hf Hf O O O Hf Hf Hf O O O O O O Hf O Ce Al Al O Al Ce O Al Al O Al O O O O O O O O O O", "tags": "010010001011001101110100101100110100100110001000000100100001011101101111112212221112112212212112212111222112122222112122222121222111111121111212111111111111111111111", "positions_angstrom": [[7.891, 5.193, 6.516], [7.954, 1.466, 11.439], [6.822, 0.282, 8.246], [1.609, 0.13, 8.196], [9.081, 2.252, 12.297], [0.536, 1.276, 6.075], [8.693, 3.921, 7.18], [8.406, 7.182, 8.217], [2.347, 9.308, 11.08], [0.491, 7.145, 8.11], [9.091, 4.679, 10.286], [7.972, 1.977, 9.932], [2.058, 3.404, 5.566], [9.74, 7.282, 9.156], [9.623, 6.194, 10.308], [6.988, 8.877, 10.126], [4.563, 2.6, 8.455], [2.818, 7.798, 11.532], [10.201, 6.086, 14.521], [7.636, 4.558, 10.982], [5.439, 8.671, 7.949], [8.38, 9.011, 10.955], [3.94, 5.146, 5.427], [1.858, 6.798, 5.837], [3.128, 5.014, 9.878], [4.308, 0.776, 6.126], [6.184, 5.299, 11.148], [8.717, 10.53, 14.175], [6.03, 9.64, 9.1], [7.02, 7.79, 6.043], [3.767, 0.743, 12.191], [1.692, 6.65, 11.701], [7.302, 1.797, 8.512], [9.632, 8.668, 9.975], [4.41, 7.724, 5.682], [0.564, 7.515, 6.513], [7.616, 7.038, 13.24], [9.622, 7.086, 5.885], [4.414, 2.258, 5.377], [3.634, 3.896, 10.933], [8.596, 10.507, 11.406], [1.221, 1.483, 8.999], [6.127, 2.892, 8.552], [3.434, 6.524, 6.163], [4.63, 2.681, 17.224], [3.928, 3.719, 7.5], [5.436, 10.142, 5.769], [4.317, 1.161, 7.718], [8.194, 6.815, 6.637], [3.628, 3.622, 5.911], [8.135, 2.38, 7.228], [4.276, 5.859, 17.474], [0.884, 2.815, 6.495], [3.536, 6.479, 7.773], [-0.053, 1.736, 9.898], [1.424, 10.497, 6.574], [8.848, 4.271, 8.741], [2.868, 0.084, 5.838], [5.616, 8.594, 6.332], [10.413, 4.1, 11.154], [0.703, 9.109, 6.256], [6.45, 6.378, 12.328], [2.366, 3.65, 11.938], [4.736, 10.235, 9.972], [10.112, 3.799, 6.407], [4.104, 2.681, 9.984], [4.048, 6.222, 9.298], [1.507, 2.741, 8.012], [5.623, 5.825, 9.679], [8.282, 8.178, 12.309], [3.319, 0.069, 10.763], [3.76, 7.478, 10.234], [9.783, 6.604, 19.52], [5.683, 9.908, 13.733], [9.609, 1.087, 21.835], [7.861, 10.471, 21.548], [0.218, 1.998, 17.497], [6.109, 10.149, 23.36], [7.86, 7.747, 21.356], [7.857, 2.498, 21.349], [9.032, 5.568, 17.889], [4.976, 4.364, 11.722], [5.972, 4.95, 15.418], [4.358, 9.002, 22.937], [9.477, 4.08, 19.497], [7.406, 6.592, 17.499], [0.858, 9.003, 22.941], [0.857, 5.225, 21.551], [0.408, 10.002, 16.423], [4.358, 10.472, 21.546], [7.858, 3.748, 22.935], [0.806, 1.502, 13.005], [7.859, 5.222, 21.549], [6.044, 3.529, 19.543], [5.729, 6.644, 16.403], [2.61, 2.456, 23.304], [2.613, 7.707, 23.313], [6.188, 0.604, 16.104], [6.108, 6.336, 21.84], [2.955, 0.971, 19.696], [9.592, 10.728, 17.84], [0.768, 4.439, 17.743], [4.356, 5.224, 21.549], [6.105, 7.708, 23.308], [6.107, 2.456, 23.302], [2.492, 9.026, 18.519], [2.294, 1.207, 10.214], [4.354, 7.749, 21.353], [2.655, 3.696, 19.257], [4.356, 2.498, 21.349], [9.605, 2.455, 23.308], [0.858, 10.473, 21.548], [2.608, 1.087, 21.834], [0.855, 7.751, 21.358], [10.109, 9.413, 19.118], [7.876, 2.861, 19.242], [7.86, 9.001, 22.939], [2.533, 5.47, 18.203], [2.607, 10.149, 23.361], [0.855, 2.5, 21.351], [4.357, 3.748, 22.934], [9.61, 10.148, 23.364], [9.606, 7.706, 23.317], [0.805, 7.912, 19.295], [9.608, 6.338, 21.842], [0.619, 2.952, 19.255], [0.856, 3.751, 22.937], [6.11, 1.085, 21.833], [2.607, 6.339, 21.841], [2.699, 1.521, 14.008], [1.957, 2.724, 15.317], [2.456, 6.54, 19.795], [5.584, 0.76, 19.411], [0.281, 3.413, 16.005], [4.084, 9.653, 19.46], [4.366, 2.536, 19.193], [6.107, 4.897, 23.362], [5.4, 9.118, 18.128], [7.036, 7.668, 14.64], [7.95, 3.886, 17.464], [7.753, 1.254, 18.084], [9.608, 4.896, 23.365], [7.308, 9.699, 15.12], [2.606, 4.897, 23.364], [1.82, 8.619, 16.101], [5.309, 0.971, 13.031], [9.648, 1.419, 13.804], [4.629, 2.104, 14.186], [0.25, 2.332, 11.511], [6.192, 2.956, 15.955], [9.791, 5.374, 15.939], [1.206, 5.056, 12.153], [6.513, 10.484, 17.81], [1.225, 6.967, 17.487], [4.242, 8.954, 14.143], [9.68, 1.469, 19.72], [4.362, 7.998, 15.592], [6.548, 1.632, 12.108], [0.459, 7.477, 14.748], [8.004, 9.565, 17.008], [2.932, 10.15, 14.639], [9.332, 2.517, 15.082], [0.654, 4.943, 13.823], [3.676, 7.963, 12.866], [8.849, 6.067, 13.601]]}, "run_times": ["melt and quench of 2 cells with the learned potential PET-MAD, 64 runs (165 atoms): 2,062 to 5,563 s each on 4 vCPUs (AMD EPYC, Intel Xeon).", "r²SCAN relaxation, 128 runs (165 atoms): 349 to 7,947 s each on 16 vCPUs (AMD EPYC, Intel Xeon).", "HSE06 single point, 4 runs (165 atoms): 695 to 924 s each on 16 vCPUs (AMD EPYC)."]}